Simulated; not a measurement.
{"title": "A matched pair for the selective deposition of HfO₂: HfCp₂Me₂, with no inhibitor, on oxidised Co and on SiO₂", "precursor": "HfCp₂Me₂ [bis(cyclopentadienyl)dimethylhafnium]", "series": ["Selective deposition: HfCp₂Me₂ [bis(cyclopentadienyl)dimethylhafnium], with no inhibitor, on two surfaces. The first is each member in turn, and the second is amorphous SiO₂ with 4.1 OH per nm²", "Selective deposition: each precursor, with no inhibitor, on two surfaces. The first is wurtzite CoO(0001) with 5.7 bridging OH per nm² (a model of cobalt's native oxide), and the second is amorphous SiO₂ with 4.1 OH per nm²"], "method": "Plane-wave PAW DFT, on periodic slabs. Learned potentials quenched any glass and proposed the poses and paths, and r²SCAN+rVV10 refined the lowest, so it gives the structures, bond lengths and charges. The other functionals' energies are single points on those structures, with hybrids only where the slab has a gap. A lower pose or path may exist, and only a few sorts of first reaction were searched.", "known_errors": "Such calculations failed our test of whether they predict a measured selectivity. A kinetic rule, which we fixed beforehand, turned their energies into a call of growth on one surface, on the other, or with no selectivity. It was right for 22 of 50 published cases (44%), where always saying “no selectivity” is right for 25. Of the 25 selective cases it got 6 and had 3 backwards, and it called 9 of the other 25 selective. Where all the functionals agreed it was right for 19 of 38. On 24 further cases it got 11, as does that same guess. This tests the slabs, the energies and that rule together, and says nothing of any one energy's accuracy. The simpler comparisons of rates that are given here weren't tested themselves, and neither they nor the methods' agreement should be read as a forecast of whether or where a film grows. Each surface is one small, ideal patch, which is taken to stay as it is. A rate is that of the most reactive site that was found, however scarce, so a face with few such sites can seem as reactive as one with many. Steps, grain boundaries, dirt, later reactions, the precursor's decomposition in the gas and the growth of nuclei are left out, so a ratio of first steps' rates isn't a film's selectivity. This method's transition states missed our check against measurements: r²SCAN+rVV10 put 18 of 19, mostly of small molecules on silicon and metals, lower against the gas than experiments do, and was off by 0.38 eV on average (76% of their mean size, or 3.7 decades in a rate at 250 °C), and rev-vdW-DF2 by 0.30 eV (59%). A second check judged r²SCAN+rVV10's mean errors by pass marks that we fixed beforehand. Its measurements are mostly of small molecules, and its desorptions mostly of weakly bound ones, near 200 K. The 55 free-energy barriers to desorption from metals were 22% off, mostly too high, which passes, but is no better than guessing one value for all (rev-vdW-DF2 was 30% off, mostly too low, and misses). Without Au and Ag r²SCAN+rVV10's error is 32%, which would miss. The 31 on bare oxides and graphite were 18% off, which passes (rev-vdW-DF2 was 29% off, and misses). The 20 prefactors of desorption were 1.5 decades off, mostly too high, which only just passes, but is no better than guessing one value for all. The 16 free-energy barriers to a first reaction on metals were 26% off, mostly too low, which misses (rev-vdW-DF2 was 26% off, mostly too low, and misses). The 14 free-energy barriers to a layer's decomposition on metals were 51% off, mostly too high, which misses, and is no better than guessing one value for all (rev-vdW-DF2 was 50% off, and misses). The worst was four times too high, in a perfect layer that left its fragments no free site, and 3 more layers gave no value. The 10 chances that a precursor reacts at a collision were 4.2 decades off, too high in 8, which misses, and is no better than guessing one value for all (rev-vdW-DF2 was 4.0 decades off, too high in 8, and misses). About half of those references are our estimates from the dose that saturates a face, whereas the calculation is for its best site. The 12 chances that H₂ or CH₄ reacts at a collision with a metal were 1.6 decades off, too high in 12, which passes (rev-vdW-DF2 was 1.0 decades off, too high in 10, and passes). The 43 full layers' densities were 27% off, which misses. On metals the outcome was right for 42 of 43 molecules that react on heating, and 18 of 27 that leave whole, which misses. Another 5 of its slowest cases hadn't ended. No rate was checked for a precursor of Mo, Ru or Hf, on a native oxide, or for any precursor on a layer. On the cobalt oxide, rev-vdW-DF2 and optB88-vdW nearly close the slab's gap (to 0.1 and 0.2 eV, against 0.9 in r²SCAN+rVV10 and 2.6 in HSE06-D3(BJ)), so their values there deserve less trust. For two layers' loss by heat they put the products 0.4 to 1.1 eV (18 to 36%) below r²SCAN+rVV10's, where HSE06-D3(BJ) put them 0.3 eV above. The SiO₂ slab isn't in its lowest form. The values here count from the slab as it was prepared, unless they say otherwise.", "definitions": "Energies are electronic ones, in eV, with no zero-point term. A binding energy, a top and a reaction energy count from the surface and the molecule apart, and are negative where they lie lower. A reaction's top is its highest saddle, or what stands in for one, and its products may lie higher still. Its barrier is that top above the whole molecule's bound state, as it's given. No barrier was searched between that state and the gas or a path's start, so the desorption barrier is taken as the binding's size. A reaction's values are those of the site where its path was followed, and its product may lie lower at another. A table of the fastest reaction's rates takes each method's own fastest at each temperature. A star marks what is bound to the surface, and ·H a molecule or ligand that has taken up a hydrogen.", "rates": {"about": "Rates are by transition-state theory, from each named method's energies on r²SCAN+rVV10's structures, with a value for each temperature. The spread is the range of the methods' logarithms. rev-vdW-DF2 and optB88-vdW are close kin, so their agreement shows little. Gases are ideal, with their translation, rigid rotation, symmetry number and spin. Calculated vibrations are r²SCAN+rVV10's harmonic ones, of the whole molecule and of the surface's light atoms that it engages. A small imaginary one counts as real, and any under 50 cm⁻¹ is raised to that. Estimated vibrations come from a rule of ours, which turns a gas's rigid motions into soft vibrations and is fitted to calculated ones, so their prefactors are only typical ones. On 919 calculated states, most of them outside that fit, it misses the free energy's thermal part by 12% on average (about 13-fold in a rate at 280 °C), and by far more with bulky ligands, so it's shifted to match a like calculated state where there is one. Every site is taken to cover 0.2 nm², to match the calculated one, to ignore its neighbours and to trap each molecule that strikes it while it's empty. Desorption follows from that by detailed balance. “At once” marks a constant over kT/h, about 10¹³ s⁻¹, where this theory fails and no spread is given. A reaction's rate is how fast an unreacted site is converted for good, if that were its only reaction. A product can fall back until its by-product leaves, or until a further step uses it up, which is assumed to take a second. Only the time that a site spends unreacted is counted, so a rate can exceed that step's. The rate includes the wait for a molecule, so it can't exceed the collisions, and methods that all reach that limit may still differ on the barrier. Tunnelling, other conformers and a weakly bound molecule's free gliding are left out, so the spread isn't the whole error. These are single steps on an ideal face, and not rates of growth.", "celsius": [150, 250, 350], "pressures_Pa": {"precursor": 10}}, "surfaces": {"oxidised Co": {"is": "wurtzite CoO(0001) with 5.7 bridging OH per nm² (a model of cobalt's native oxide)", "note": "A real native oxide is disordered, has the metal beneath it, and is closer to Co(OH)₂ and rock-salt CoO, whose Co has six bonds. Wurtzite stands in for those because a rock-salt slab had several orbital states within about 0.1 eV, between which repeated runs differed. No Hubbard U is applied to Co.", "slab's_band_edges_from_the_vacuum_eV": {"r²SCAN+rVV10": {"highest_filled": -4.19, "lowest_empty": -3.25}, "HSE06-D3(BJ)": {"highest_filled": -5.26, "lowest_empty": -2.65}}}, "SiO₂": {"is": "amorphous SiO₂ with 4.1 OH per nm²", "note": "This is one patch of 1.5 nm² of one glass, whose sites differ from each other and from other patches'. It has strained small rings, and hollows about 5 Å deep.", "slab's_band_edges_from_the_vacuum_eV": {"r²SCAN+rVV10": {"highest_filled": -8.15, "lowest_empty": -1.93}, "HSE06-D3(BJ)": {"highest_filled": -9.09, "lowest_empty": -1.75}}}}, "precursor_on_the_clean_surfaces": {"oxidised Co": {"cell": "1.40 nm², 120 atoms before the gas, 1×1 k-points and 540 eV", "whole_molecule": {"held_by": "no bond or hydrogen bond, going by distances", "shortest_distances_Å": {"its H to the face's Co": 2.51}, "bader_charge_of_the_bound_molecule_e": 0.0, "binding_energy_eV": {"r²SCAN+rVV10": -0.85, "rev-vdW-DF2": -0.63, "optB88-vdW": -0.87, "HSE06-D3(BJ)": -0.86, "spread": "0.24 eV (28%)"}, "vibrations": "calculated", "desorption": {"log10_prefactor_per_second_at_250_C": 17.6, "log10_rate_constant_per_second": {"r²SCAN+rVV10": [8.7, 10.4, 11.5], "rev-vdW-DF2": [11.3, 12.5, "at once"], "optB88-vdW": [8.5, 10.2, 11.4], "HSE06-D3(BJ)": [8.5, 10.3, 11.4], "spread": [2.8, 2.3, null]}}}, "fastest_reaction_by_r²SCAN+rVV10_at_250_C": {"equation": "O–H* + HfCp₂Me₂ → O–Hf(C₅H₅)₂Me* + CH₄", "doubts": ["Its top is the highest structure on the lowest way through all that DFT's search calculated, and may be no true saddle.", "Some of these results are doubtful; see the notes after them."], "sort": "exchange of its Me with the face's O–H", "lengths_at_its_top_Å": {"O–H, parting": 0.97, "Hf–C, parting": 2.66, "H–C, forming": 2.07, "Hf–O, forming": 2.18}, "barrier_eV": {"rev-vdW-DF2": 0.37, "HSE06-D3(BJ)": 0.51}, "top_eV": {"rev-vdW-DF2": -0.27, "optB88-vdW": -0.48, "HSE06-D3(BJ)": -0.36}, "reaction_energy_with_the_by_product_in_the_gas_eV": {"r²SCAN+rVV10": -1.74, "rev-vdW-DF2": -1.83, "optB88-vdW": -2.01, "HSE06-D3(BJ)": -1.62, "spread": "0.39 eV (22%)"}, "the_same_with_the_product_settled_to_a_lower_form_which_the_rates_do_not_use_eV": {"r²SCAN+rVV10": -2.44, "rev-vdW-DF2": -2.18, "optB88-vdW": -2.46, "HSE06-D3(BJ)": -2.41, "spread": "0.28 eV (11%)"}, "desorption_barrier_of_the_by_product_eV": {"r²SCAN+rVV10": 0.37, "rev-vdW-DF2": 0.17, "optB88-vdW": 0.28}, "vibrations": "calculated", "log10_prefactor_per_second_at_250_C": 11.4, "notes_on_the_results": {"doubts": ["An approximate top stands in for its transition state, so its rate is rough."]}}, "other_reactions": [{"equation": "HfCp₂Me₂ → Hf(C₅H₅)₂Me* + Me*", "doubts": ["Some of these results are doubtful; see the notes after them."], "notes_on_the_results": {"doubts": ["Another proposed path, which might be lower, came to nothing in DFT.", "Its reaction energy is that of a lower form of the product, to which no way was calculated."]}}, {"equation": "O–H* + HfCp₂Me₂ → O–Hf(C₅H₅)Me₂* + CpH", "doubts": ["Some of these results are doubtful; see the notes after them."], "r²SCAN+rVV10": {"top_eV": 0.13, "reaction_energy_with_the_by_product_in_the_gas_eV": -0.68}, "notes_on_the_results": {"doubts": ["Another proposed path, which might be lower, came to nothing in DFT."]}}]}, "SiO₂": {"cell": "1.45 nm², 101 atoms before the gas, 1×1 k-points and 540 eV", "whole_molecule": {"held_by": "no bond or hydrogen bond, going by distances", "shortest_distances_Å": {"its C to the face's H": 2.1}, "bader_charge_of_the_bound_molecule_e": 0.06, "binding_energy_eV": {"r²SCAN+rVV10": -1.2, "rev-vdW-DF2": -1.09, "optB88-vdW": -1.44, "HSE06-D3(BJ)": -1.35, "ωB97M-V": -1.3, "spread": "0.35 eV (29%)"}, "vibrations": "calculated", "desorption": {"log10_prefactor_per_second_at_250_C": 18.1, "log10_rate_constant_per_second": {"r²SCAN+rVV10": [5.3, 7.8, 9.4], "rev-vdW-DF2": [6.6, 8.9, 10.3], "optB88-vdW": [2.4, 5.5, 7.5], "HSE06-D3(BJ)": [3.4, 6.3, 8.2], "ωB97M-V": [4.1, 6.8, 8.6], "spread": [4.2, 3.4, 2.8]}}}, "fastest_reaction_by_r²SCAN+rVV10_at_250_C": {"equation": "O–H* + HfCp₂Me₂ → O–Hf(C₅H₅)₂Me* + CH₄", "doubts": ["Some of these results are doubtful; see the notes after them."], "sort": "exchange of its Me with the face's O–H", "lengths_at_its_top_Å": {"O–H, parting": 1.31, "Hf–C, parting": 2.43, "H–C, forming": 1.32, "Hf–O, forming": 3.58}, "barrier_eV": {"rev-vdW-DF2": 0.36, "optB88-vdW": 0.38, "HSE06-D3(BJ)": 0.51, "ωB97M-V": 0.64}, "top_eV": {"r²SCAN+rVV10": -0.74, "rev-vdW-DF2": -0.72, "optB88-vdW": -1.05, "HSE06-D3(BJ)": -0.84, "ωB97M-V": -0.66, "spread": "0.39 eV (53%)"}, "reaction_energy_with_the_by_product_in_the_gas_eV": {"r²SCAN+rVV10": -2.51, "rev-vdW-DF2": -2.42, "optB88-vdW": -2.74, "HSE06-D3(BJ)": -2.58, "ωB97M-V": -2.59, "spread": "0.32 eV (13%)"}, "desorption_barrier_of_the_by_product_eV": {"r²SCAN+rVV10": 0.16, "rev-vdW-DF2": 0.15, "optB88-vdW": 0.22, "HSE06-D3(BJ)": 0.18, "ωB97M-V": 0.18, "spread": "0.07 eV (44%)"}, "vibrations": "calculated", "log10_prefactor_per_second_at_250_C": 12.4, "notes_on_the_results": {"doubts": ["Another proposed path, which might be lower, came to nothing in DFT."]}}, "other_reactions": [{"equation": "O–H* + HfCp₂Me₂ → O–Hf(C₅H₅)Me₂* + CpH", "doubts": ["Some of these results are doubtful; see the notes after them."], "r²SCAN+rVV10": {"top_eV": 0.36, "reaction_energy_with_the_by_product_in_the_gas_eV": -0.49}, "notes_on_the_results": {"doubts": ["Its saddle is very loose, or another motion's."]}}]}}, "comparison": {"about": "These are calculated steps on ideal slabs, and no forecast of whether or where a film grows, even where the methods agree. A rule that we built on such steps called 22 of 50 published cases of selective deposition rightly (44%), where always saying “no selectivity” gets 25. What follows comes from the same states as the rates above. The precursor's uptake is how often an empty site gains it for at least a second. Where the bound molecule stays that long, every collision is assumed to count, less any that a calculated saddle before that state turns back. Otherwise it's the collisions times the chance of its likeliest reaction that leaves its central atom there. It has a range where a product can fall back or carry that atom off, or where the whole molecule, if it ignored its neighbours, would fill most sites but leaves within a second, as the further step that uses that state up takes a second or no time. Where r²SCAN+rVV10 has a by-product leave within that second, its calculated exit is the further step, and gives no range.", "log10_of_the_precursor's_uptake_on_oxidised Co_over_that_on_SiO₂": {"rev-vdW-DF2": [-3.8, -4.7, -4.6], "optB88-vdW": [-1.2, -2.7, -3.2], "HSE06-D3(BJ)": [-3.4, -3.9, -4.2]}, "at_250_C": "By r²SCAN+rVV10, on oxidised Co the precursor is taken up by reacting (O–H* + HfCp₂Me₂ → O–Hf(C₅H₅)₂Me* + CH₄), at very roughly 10^0 s⁻¹. On oxidised Co the top is approximate, so the rate is rough. On SiO₂ the precursor is taken up by reacting (O–H* + HfCp₂Me₂ → O–Hf(C₅H₅)₂Me* + CH₄), at about 10^4 s⁻¹. Its calculated uptake is at least tenfold faster on SiO₂ by all 4 methods. It's over 1 s⁻¹ on both by r²SCAN+rVV10, optB88-vdW and HSE06-D3(BJ)."}, "run_times": {"about": "Measured hours of all the calculations that this pair draws on, most of which other records share. A card is a GPU.", "programs": ["dft", "dft", "PET-MAD-S 1.6.0", "PET-OMat-S 1.0.0", "simple-dftd3 1.7"], "r²SCAN+rVV10": {"core_hours": 1436.8, "card_hours": 0.41}, "rev-vdW-DF2": {"core_hours": 21.41}, "optB88-vdW": {"core_hours": 22.27}, "HSE06-D3(BJ)": {"core_hours": 152.08, "card_hours": 0.08}, "ωB97M-V": {"core_hours": 0.46, "card_hours": 0.15}, "searches, and other runs": {"core_hours": 324.48, "card_hours": 0.2}}}